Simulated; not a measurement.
{"material": "CuZn(110) on ZnGa₂O₄(001) (spinel structure)", "family": "metal films on oxides and halides", "design": {"metal": "CuZn(110)", "substrate": "ZnGa2O4(001)"}, "interface": "CuZn(110) on ZnGa₂O₄(001) (spinel structure)", "metal_structure": "caesium chloride", "model": "A clean film on a clean face, at 0 K. It is strained to a common cell with at least six of its atoms to a layer, and never to a smaller one or a multiple of that, even where the two lattices match, so it usually meets the face at many different sites. The work of adhesion is the work to part them, or twice the metal's surface energy if that is less. The contact angle follows from it by the Young–Dupré equation.", "method": "r²SCAN+rVV10 with PAW at 450 eV, in the DFT code. The learned potential PET-MAD searched for the face's reconstruction and the film's placing, and DFT relaxed the lowest that it found, with the ceramic's lower half held and the film's outer layers rigid. There is no dipole correction. Each material's crystal and surface energy, and an insulator's band edges, were calculated once beforehand, and aren't among this design's timed runs.", "check_against_measurements": {"summary": "The work of adhesion was compared with published wetting, mostly read at second hand (Harding 1970, Ogino 1973, Li 1992, Gladkikh 2015, and others). Nearly all is of liquid drops, whose works were divided by 0.78, the median ratio of the liquids' measured tensions to the calculated surface energies. On 46 pairs, changes were 0.73 J/m² off, against 0.84 for predicting none, but changes of substrate alone were no better than predicting none, and Fe, Co and Ni on silica came out about 1 J/m² too low. So the least change is supported only for a change of metal. A single contact angle, fitted to all pairs, does better, at 0.60. Pairs that reacted in the laboratory were left out, though some are allowed here, such as Ti on MgO. The angle was not scored, and the height and the barrier are unchecked. Three pairs that were found later, on Y₂O₃ and BaTiO₃, were missed by 0.4 to 0.6 J/m², and leave those figures nearly as they are. Only 16 of the listed crystals were compared, so the rest are unchecked, as are films of Sb, Bi and compounds.", "properties": {"work of adhesion": {"bar": "missed, with an error in a change of 0.73 J/m² where at most 0.45 was allowed, and 73% of signs right where 80% were needed", "least_change_taken_as_resolved": "0.8 J/m²"}}, "failed": {"a work of adhesion's change between two substrates": "an error in a change of 0.68 J/m², against a bar of 0.45 and 0.60 for predicting no change"}}, "warnings": ["This face is polar, so half of its outermost plane was moved to the slab's other side. A real one may be compensated otherwise.", "The film is perfectly ordered, and none of its elements is let gather at a face. Its contact angle is only formal."], "caution": "Some of these results are doubtful; see the notes after them.", "work_of_adhesion_J_per_m2": 1.05, "work_to_part_J_per_m2": 1.05, "work_to_part_before_sides_relax_J_per_m2": 1.69, "work_to_part_by_PET_MAD_J_per_m2": 0.81, "given_back_as_sides_relax_J_per_m2": {"film": 0.29, "ceramic": 0.36}, "contact_angle_degrees": 111, "metal_surface_energy_J_per_m2": 1.61, "ceramic_surface_energy_mean_of_both_faces_J_per_m2": 1.59, "first_layer_above_highest_ceramic_atom_angstrom": 1.74, "first_layer_to_nearest_ceramic_atom": {"Cu–Zn": {"least_angstrom": 2.36, "mean_angstrom": 3.64, "film_atoms": 6, "film_atoms_near_the_least": 1, "near_means_within_angstrom": 0.35}, "Cu–O": {"least_angstrom": 2.19, "mean_angstrom": 3.04, "film_atoms": 6, "film_atoms_near_the_least": 1, "near_means_within_angstrom": 0.35}, "Cu–Ga": {"least_angstrom": 3.0, "mean_angstrom": 3.43, "film_atoms": 6, "film_atoms_near_the_least": 3, "near_means_within_angstrom": 0.35}, "Zn–Zn": {"least_angstrom": 2.55, "mean_angstrom": 3.41, "film_atoms": 6, "film_atoms_near_the_least": 2, "near_means_within_angstrom": 0.35}, "Zn–O": {"least_angstrom": 1.99, "mean_angstrom": 2.72, "film_atoms": 6, "film_atoms_near_the_least": 2, "near_means_within_angstrom": 0.35}, "Zn–Ga": {"least_angstrom": 2.94, "mean_angstrom": 3.22, "film_atoms": 6, "film_atoms_near_the_least": 5, "near_means_within_angstrom": 0.35}}, "in_the_top_angstrom_of_a_cell_of_the_bare_face": "1 Zn, 8 O and 4 Ga", "area_angstrom2": 69.0, "film_principal_strains": [0.0105, -0.0473], "angle_as_laid_between_film_shortest_in_plane_bond_and_face_shortest_repeat_degrees": 33.7, "k_mesh": [3, 3, 1], "electron_barrier_with_HSE06_edges_eV": 1.12, "ceramic_HSE06_gap_on_its_mesh_eV": 4.47, "barrier_range_over_the_middle_atoms_eV": 0.65, "barrier_definition": "The bulk's HSE06 conduction edge, lined up on the electrostatic potential at the slab's middle atoms, less the slab's r²SCAN+rVV10 Fermi level. The range is the span of those atoms' line-ups. That span is between single sites of a thin, relaxed slab, and isn't the mean's error. In 173 test designs the innermost atoms alone moved the mean by at most about 0.25 eV.", "bulk_HSE06_and_r2SCAN_edges_seconds_on_16_CPUs": 36, "crystals": ["CuZn is indexed in Pm-3m, with a = 2.906 Å, as DFT relaxed it. It started from the Crystallography Open Database's entry 9008814, which PET-MAD relaxed first."], "structure_relaxed_by_PET_MAD": {"cell_angstrom": [[5.874, 5.874, 0.0], [-5.874, 5.874, 0.0], [0.0, 0.0, 26.791]], "elements": ["Zn", "O", "O", "O", "O", "Ga", "Ga", "Ga", "Ga", "O", "O", "O", "O", "Zn", "Zn", "O", "O", "O", "O", "Ga", "Ga", "Ga", "Ga", "O", "O", "O", "O", "Zn", "Zn", "O", "O", "O", "O", "Ga", "Ga", "Ga", "Ga", "O", "O", "O", "O", "Zn", "Zn", "O", "O", "O", "O", "Ga", "Ga", "Ga", "Ga", "O", "O", "O", "O", "Zn", "Zn", "Zn", "Zn", "Zn", "Zn", "Zn", "Cu", "Cu", "Cu", "Cu", "Cu", "Cu", "Zn", "Zn", "Zn", "Zn", "Zn", "Zn", "Cu", "Cu", "Cu", "Cu", "Cu", "Cu", "Zn", "Zn", "Zn", "Zn", "Zn", "Zn", "Cu", "Cu", "Cu", "Cu", "Cu", "Cu", "Zn", "Zn", "Zn", "Zn", "Zn", "Zn", "Cu", "Cu", "Cu", "Cu", "Cu", "Cu"], "positions_angstrom": [[2.903, 7.26, 5.5], [-0.075, 11.529, 5.812], [0.06, 5.662, 5.837], [0.049, 8.982, 5.816], [-0.064, 3.116, 5.792], [-1.425, 10.181, 5.978], [-1.386, 4.456, 6.042], [1.412, 4.307, 5.982], [1.374, 10.328, 6.044], [2.925, 5.505, 5.52], [-2.939, 5.584, 6.001], [2.936, 3.104, 6.032], [-2.947, 3.091, 5.965], [-0.017, 7.323, 6.826], [-0.024, 1.449, 6.78], [1.624, 4.416, 7.949], [-4.261, 4.379, 7.982], [4.241, 4.427, 7.955], [-1.622, 4.367, 7.987], [-2.932, 8.774, 7.93], [2.927, 8.798, 8.084], [-2.933, 5.865, 7.937], [2.926, 5.813, 8.22], [-1.61, 7.318, 8.068], [4.234, 7.297, 8.084], [-4.289, 7.318, 7.998], [1.628, 7.296, 8.074], [-0.0, 10.279, 9.057], [-0.0, 4.405, 9.057], [-2.958, 8.68, 9.984], [2.934, 8.657, 10.068], [-2.953, 5.996, 9.98], [2.931, 6.015, 10.14], [1.463, 1.466, 9.979], [1.459, 7.351, 10.153], [-1.491, 7.34, 10.02], [4.397, 7.355, 10.12], [-0.002, 8.664, 10.171], [-0.013, 2.795, 10.192], [0.004, 6.007, 10.172], [-0.025, 0.151, 10.17], [2.943, 4.352, 11.267], [-2.907, 4.425, 11.169], [-1.372, 7.315, 12.034], [-1.247, 1.486, 12.203], [1.333, 1.434, 12.036], [1.216, 7.35, 12.185], [0.009, 5.839, 12.101], [5.884, 5.81, 12.094], [-0.032, 8.818, 12.131], [0.052, 2.975, 12.141], [1.298, 4.402, 12.387], [1.346, 10.268, 12.354], [-1.254, 10.259, 12.293], [-1.298, 4.415, 12.365], [-2.945, 7.18, 13.114], [1.794, 9.91, 14.331], [4.829, 12.655, 14.994], [-0.099, 11.726, 15.066], [2.823, 14.689, 15.089], [-2.084, 13.479, 14.0], [0.963, 16.604, 14.779], [4.349, 10.187, 14.512], [1.387, 7.372, 14.827], [2.354, 12.192, 15.232], [-0.554, 9.241, 15.067], [0.28, 14.176, 15.08], [-2.528, 11.292, 15.137], [3.519, 11.195, 17.099], [0.666, 8.455, 17.087], [1.488, 13.37, 17.183], [-1.401, 10.366, 17.149], [-0.521, 15.303, 17.094], [-3.386, 12.448, 17.13], [3.105, 8.784, 16.121], [5.944, 11.866, 17.119], [1.069, 10.888, 17.095], [3.992, 13.74, 17.145], [-0.972, 12.861, 17.11], [1.968, 15.844, 17.102], [2.159, 10.049, 19.236], [5.096, 12.986, 19.236], [0.201, 12.007, 19.236], [3.138, 14.944, 19.236], [-1.757, 13.965, 19.236], [1.18, 16.902, 19.236], [4.606, 10.538, 19.236], [1.669, 7.602, 19.236], [2.648, 12.496, 19.236], [-0.288, 9.56, 19.236], [0.69, 14.454, 19.236], [-2.246, 11.517, 19.236], [3.627, 11.517, 21.291], [0.69, 8.581, 21.291], [1.669, 13.475, 21.291], [-1.267, 10.538, 21.291], [-0.288, 15.433, 21.291], [-3.225, 12.496, 21.291], [3.138, 9.07, 21.291], [6.075, 12.007, 21.291], [1.18, 11.028, 21.291], [4.117, 13.965, 21.291], [-0.778, 12.986, 21.291], [2.159, 15.923, 21.291]]}, "structure_relaxed_by_DFT": {"cell_angstrom": [[5.874, 5.874, 0.0], [-5.874, 5.874, 0.0], [0.0, 0.0, 26.791]], "elements": ["Zn", "O", "O", "O", "O", "Ga", "Ga", "Ga", "Ga", "O", "O", "O", "O", "Zn", "Zn", "O", "O", "O", "O", "Ga", "Ga", "Ga", "Ga", "O", "O", "O", "O", "Zn", "Zn", "O", "O", "O", "O", "Ga", "Ga", "Ga", "Ga", "O", "O", "O", "O", "Zn", "Zn", "O", "O", "O", "O", "Ga", "Ga", "Ga", "Ga", "O", "O", "O", "O", "Zn", "Zn", "Zn", "Zn", "Zn", "Zn", "Zn", "Cu", "Cu", "Cu", "Cu", "Cu", "Cu", "Zn", "Zn", "Zn", "Zn", "Zn", "Zn", "Cu", "Cu", "Cu", "Cu", "Cu", "Cu", "Zn", "Zn", "Zn", "Zn", "Zn", "Zn", "Cu", "Cu", "Cu", "Cu", "Cu", "Cu", "Zn", "Zn", "Zn", "Zn", "Zn", "Zn", "Cu", "Cu", "Cu", "Cu", "Cu", "Cu"], "positions_angstrom": [[2.903, 7.26, 5.5], [-0.075, 11.529, 5.812], [0.06, 5.662, 5.837], [0.049, 8.982, 5.816], [-0.064, 3.116, 5.792], [-1.425, 10.181, 5.978], [-1.386, 4.456, 6.042], [1.412, 4.307, 5.982], [1.374, 10.328, 6.044], [2.925, 5.505, 5.52], [-2.939, 5.584, 6.001], [2.936, 3.104, 6.032], [-2.947, 3.091, 5.965], [-0.017, 7.323, 6.826], [-0.024, 1.449, 6.78], [1.624, 4.416, 7.949], [-4.261, 4.379, 7.982], [4.241, 4.427, 7.955], [-1.622, 4.367, 7.987], [-2.932, 8.774, 7.93], [2.927, 8.798, 8.084], [-2.933, 5.865, 7.937], [2.926, 5.813, 8.22], [-1.61, 7.318, 8.068], [4.234, 7.297, 8.084], [-4.289, 7.318, 7.998], [1.628, 7.296, 8.074], [0.0, 10.279, 9.057], [0.0, 4.405, 9.057], [-2.956, 8.678, 9.968], [2.938, 8.659, 10.05], [-2.953, 5.997, 9.966], [2.936, 6.012, 10.123], [1.466, 1.465, 9.988], [1.463, 7.349, 10.154], [-1.486, 7.338, 10.019], [4.4, 7.353, 10.13], [0.0, 8.664, 10.141], [-0.011, 2.793, 10.172], [0.003, 6.008, 10.15], [-0.018, 0.149, 10.164], [2.952, 4.358, 11.266], [-2.905, 4.425, 11.166], [-1.366, 7.324, 12.005], [-1.25, 1.494, 12.168], [1.336, 1.443, 12.018], [1.226, 7.357, 12.127], [0.014, 5.848, 12.091], [5.888, 5.812, 12.097], [-0.018, 8.826, 12.103], [0.048, 2.985, 12.123], [1.296, 4.408, 12.337], [1.354, 10.264, 12.33], [-1.24, 10.258, 12.248], [-1.291, 4.422, 12.316], [-2.939, 7.218, 13.085], [1.8, 9.899, 14.316], [4.843, 12.661, 14.95], [-0.092, 11.73, 15.036], [2.837, 14.681, 15.077], [-2.102, 13.467, 13.956], [0.981, 16.586, 14.7], [4.356, 10.209, 14.492], [1.401, 7.347, 14.894], [2.37, 12.191, 15.191], [-0.534, 9.247, 15.084], [0.262, 14.18, 15.063], [-2.518, 11.292, 15.133], [3.536, 11.198, 17.049], [0.706, 8.472, 17.081], [1.512, 13.375, 17.143], [-1.387, 10.374, 17.128], [-0.502, 15.317, 17.068], [-3.356, 12.456, 17.122], [3.156, 8.755, 16.067], [5.969, 11.887, 17.091], [1.091, 10.895, 17.052], [4.026, 13.744, 17.118], [-0.943, 12.869, 17.085], [1.973, 15.86, 17.06], [2.13, 10.009, 19.211], [5.067, 12.946, 19.211], [0.172, 11.967, 19.211], [3.109, 14.904, 19.211], [-1.786, 13.925, 19.211], [1.151, 16.862, 19.211], [4.577, 10.499, 19.211], [1.64, 7.562, 19.211], [2.62, 12.457, 19.211], [-0.317, 9.52, 19.211], [0.662, 14.414, 19.211], [-2.275, 11.478, 19.211], [3.598, 11.478, 21.266], [0.662, 8.541, 21.266], [1.64, 13.436, 21.266], [-1.296, 10.499, 21.266], [-0.317, 15.394, 21.266], [-3.254, 12.457, 21.266], [3.109, 9.03, 21.266], [6.046, 11.967, 21.266], [1.151, 10.988, 21.266], [4.088, 13.925, 21.266], [-0.807, 12.946, 21.266], [2.13, 15.883, 21.266]]}, "notes_on_the_results": {"warnings": ["The ceramic's top, from which the height is taken, is at its highest Zn, and 0.48 Å above the bare face's. Of the atoms in its outer 1 Å, 1 of 1 Zn has risen by 0.48 Å and 2 of 8 O have sunk by 0.14 to 0.58 Å. The rest have kept their heights within 0.1 Å."]}, "run_times": ["search of a film's placings with PET-MAD (104 atoms): 130 s on 16 vCPUs (AMD EPYC).", "r²SCAN+rVV10 relaxation of a slab, 5 runs (48 to 104 atoms): 34 to 429 s each on 16 vCPUs (AMD EPYC, Intel Xeon).", "r²SCAN+rVV10 levels of a slab (104 atoms): 75 s on 16 vCPUs (Intel Xeon)."]}